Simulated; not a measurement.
{"formula": "C13H11NO4", "space_group": "P-1", "property": "band gap", "method": {"name": "HSE06, without phonons or spin–orbit coupling, but for the values that name the coupling", "program": "dft", "known_error": ""}, "notes": ["HSE06's band edges were sought on its k-mesh, at points where the ground state's bands lie at or near their edges, and where its own levels pointed to a narrower gap. So a place that symmetry doesn't fix is usually taken from those bands, and is only rough.", "Coordinates of k are in the reciprocal axes of the conventional cell."], "structure": {"cell": {"a": 5.399, "b": 7.153, "c": 14.988, "alpha": 95, "beta": 95.31, "gamma": 111.32}, "sites": [["C", "2i", -0.0177, 0.1611, 0.3725], ["C", "2i", 0.0618, 0.3347, 0.8984], ["C", "2i", 0.1674, 0.7278, 0.6474], ["C", "2i", 0.1671, 0.2136, 0.4569], ["C", "2i", 0.1713, 0.9453, 0.3731], ["C", "2i", 0.2454, 0.2902, 0.966], ["C", "2i", 0.2628, 0.7773, 0.3553], ["C", "2i", 0.3466, 0.7432, 0.7272], ["C", "2i", 0.3958, 0.8857, 0.8043], ["C", "2i", 0.3166, 0.2566, 0.1209], ["C", "2i", 0.3579, 0.3968, 0.1962], ["C", "2i", 0.4744, 0.6031, 0.7283], ["C", "2i", 0.4363, 0.1141, 0.1201], ["H", "2i", 0.0466, 0.2467, 0.8334], ["H", "2i", 0.1338, 0.6926, 0.0805], ["H", "2i", 0.1569, 0.4954, 0.8913], ["H", "2i", 0.144, 0.6062, 0.5945], ["H", "2i", 0.1285, 0.6695, 0.2999], ["H", "2i", 0.267, 0.7033, 0.4158], ["H", "2i", 0.3005, 0.9954, 0.8045], ["H", "2i", 0.2645, 0.5069, 0.1934], ["H", "2i", 0.4359, 0.4924, 0.6692], ["H", "2i", 0.4677, 0.834, 0.3381], ["H", "2i", 0.3999, 0.0051, 0.0611], ["O", "2i", 0.1473, 0.2651, 0.047], ["O", "2i", 0.2235, 0.3435, 0.5204], ["O", "2i", 0.2858, 0.0701, 0.4533], ["O", "2i", 0.4598, 0.2831, 0.9538], ["N", "2i", -0.0026, -0.0095, 0.3241]], "relaxed_in": "r²SCAN+rVV10", "starting_structure": "a measured one from the Crystallography Open Database"}, "values": {"band_gap_eV": 2.94, "gap_type": "indirect", "valence_top_at": "near k = (−0.13, 0.06, 0.19)", "conduction_bottom_at": "near k = (0.5, −0.17, 0.33)", "least_direct_gap_eV": 2.99, "least_direct_gap_at": "zone-boundary point k = (0.5, 0, −0.5)", "band_gap_with_spin_orbit_eV": 2.94}, "ground_state": {"method": "r²SCAN+rVV10", "program": "dft", "energy_above_hull_meV_per_atom": 227, "band_gap_eV": 2.29, "magnetic_order": "none"}, "notes_on_the_results": {"notes": ["Spin–orbit coupling doesn't change the gap in r²SCAN on this structure, and so is taken not to change HSE06's.", "The remaining notes are on the crystal's structure and ground state.", "Its volume ends 10% smaller than in the measured structure from which it began. The calculation leaves out thermal and zero-point expansion."]}, "run_times": {"this_property": ["HSE06 single point with band energies (58 atoms, 24 k-points, bands at 6 k-points): 38 s on 32 vCPUs (AMD EPYC).", "r²SCAN single point, 2 runs (58 atoms): 6 s (24 k-points) and 21 s (80 k-points) on 16 vCPUs (AMD EPYC).", "r²SCAN single point with band energies, 2 runs (58 atoms, 24 k-points): 16 s (bands at 79 k-points) and 22 s (bands at 53 k-points) on 16 vCPUs (AMD EPYC).", "r²SCAN+SOC single point with band energies (58 atoms, 24 k-points, with a search for the band edges over many further k-points): 33 s on 16 vCPUs (AMD EPYC).", "Together these used 46 vCPU-minutes.", "Of these, the runs added for a study of the band edges with spin–orbit coupling (methods run: r²SCAN, r²SCAN+SOC) used 26 vCPU-minutes.", "A calculation may also rest on runs that weren't added for it."]}}